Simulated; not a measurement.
{"formula": "C16H30Si2", "space_group": "P-1", "property": "orbital make-up of the electronic states", "method": {"name": "r²SCAN+rVV10, with Löwdin's projections of the states", "program": "our DFT code", "known_error": "In our tests on 61 crystals, our DFT code and VASP agreed within 0.05 eV on a centre and 1 point on a share nine times in ten, but another choice of orbitals often changes a share by 10 to 60% of itself, and typically moves a centre by 0.1 eV, or by 0.3 for an early metal's d and 0.7 for a metal's p."}, "notes": ["Our DFT code projects the states on free atoms' orbitals, made orthogonal by Löwdin's method, and our own script averages over energy, so counts and shares are approximate.", "A shell's centre is the mean energy of the middle 80% of its filled states, over all its element's atoms, and its marks are the means around their 10% and 90% points. Its count includes its share of the bonds, so a formally empty shell has one too.", "Energies are from the valence-band top, and states are counted down to −12 eV, or −17 for Si 3p and C 2p. A shell may have gaps between its marks, so its centre is a mean and needn't be a level. Weight in a distant band can pull a mark far out, and the centre too.", "The shares of the highest filled and the lowest empty state are means over any states that are degenerate with them. Those within 0.3 eV can differ, since a flatter band nearby can outweigh that state.", "The rest of the states lies in shells that aren't named, such as most elements' outer s, or in no orbital, as between the atoms.", "The remaining notes are on the crystal's structure and ground state.", "In a crystal of molecules, the gap in r²SCAN+rVV10 was typically 35 to 45% narrower than by G₀W₀ in our tests."], "structure": {"cell": {"a": 6.167, "b": 8.835, "c": 8.791, "alpha": 70.16, "beta": 72.19, "gamma": 84.26}, "sites": [["Si", "2i", 0.0531, 0.265, 0.3073], ["C", "2i", 0.0263, 0.2427, 0.1095], ["C", "2i", 0.0568, 0.9209, 0.5056], ["C", "2i", 0.1151, 0.557, 0.6527], ["C", "2i", 0.2337, 0.8994, 0.3855], ["C", "2i", 0.359, 0.2996, 0.2823], ["C", "2i", 0.3774, 0.7981, 0.1449], ["C", "2i", 0.3504, 0.1224, 0.7248], ["C", "2i", 0.4085, 0.8624, 0.2753], ["H", "2i", 0.0243, 0.4464, 0.74], ["H", "2i", 0.1161, 0.3407, -0.001], ["H", "2i", 0.0986, 0.1293, 0.0933], ["H", "2i", 0.1391, 0.5582, 0.524], ["H", "2i", 0.1523, 0.7537, 0.8881], ["H", "2i", 0.1998, 0.8027, 0.1457], ["H", "2i", 0.2833, 0.5534, 0.6708], ["H", "2i", 0.2506, 0.0445, 0.8481], ["H", "2i", 0.2673, 0.2401, 0.7026], ["H", "2i", 0.3729, 0.3391, 0.384], ["H", "2i", 0.3422, 0.0732, 0.6286], ["H", "2i", 0.4329, 0.3935, 0.162], ["H", "2i", 0.4339, 0.6726, 0.1704], ["H", "2i", 0.4616, 0.1913, 0.2842], ["H", "2i", 0.4813, 0.8649, 0.0177]], "relaxed_in": "r²SCAN+rVV10", "starting_structure": "a measured one from the Crystallography Open Database"}, "values": {"filled_shells": {"Si 3p": {"electrons_per_atom": 1.9, "centre_eV": null, "lower_mark_eV": null, "upper_mark_eV": -1.6}, "C 2p": {"electrons_per_atom": 3.4, "centre_eV": -4.58, "lower_mark_eV": -8.8, "upper_mark_eV": -1.3}, "H 1s": {"electrons_per_atom": 0.6, "centre_eV": -4.75, "lower_mark_eV": -6.6, "upper_mark_eV": -3.1}}, "shares_within_0.3_eV_of_the_valence_band_top_percent": {"C 2p": 80, "H 1s": 10, "Si 3p": 8, "the rest": 2}, "shares_within_0.3_eV_of_the_conduction_band_bottom_percent": {"C 2p": 86, "H 1s": 4, "Si 3p": 1, "the rest": 10}, "shares_of_the_highest_filled_state_percent": {"C 2p": 81, "H 1s": 9, "Si 3p": 8, "the rest": 2}, "shares_of_the_lowest_empty_state_percent": {"C 2p": 86, "H 1s": 4, "Si 3p": 1, "the rest": 10}}, "ground_state": {"method": "r²SCAN+rVV10", "program": "our DFT code", "energy_above_hull_meV_per_atom": 123, "magnetic_order": "none"}, "notes_on_the_results": {"notes": ["Part of Si 3p lies far down, among the s bands, which pull its lower mark down to −12.5 eV, and can pull its centre too, which comes out at −4.78 eV, so neither is given as a value.", "The remaining notes are on the crystal's structure and ground state.", "Its volume ends 9% smaller than in the measured structure from which it began. The calculation leaves out thermal and zero-point expansion."]}, "run_times": {"this_property": ["Our DFT code, r²SCAN+rVV10 single point with density of states (48 atoms, 60 k-points, 490-point k-mesh for the density of states): 71 s on 16 vCPUs (AMD EPYC)."]}}